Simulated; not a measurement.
{"formula": "CoAl0.233Zr0.767", "space_group": "Pm-3m", "property": "random alloy", "of": {"alloy": "CoAl1-xZrx", "x": 0.767}, "method": {"name": "r²SCAN on a special quasirandom cell of 60 atoms, at 0 K and without the entropy of mixing", "program": "The DFT code, and icet 4.0 for the arrangement", "known_error": "We have no test on such alloys, and in our tests on eight alloys of two metals, the mixing energy missed the measured or fitted one by 17 meV per atom on average, and by 48 in Cu–Au."}, "notes": ["Those differ slightly, which adds to the error of any difference between the runs, and can by itself fail a check.", "In our tests on small cells of metals, the k-points left errors of up to 4 meV per atom in the mixing energy. That couldn't be checked here, and the error may be larger.", "In our tests on metals, r²SCAN made strong magnets' moments 14% too large on average, and gave moments to many that have no magnetic order, which can also shift a mixing energy.", "The distances are means over each shared site's 8 nearest atoms.", "Our list of phases has no other structure of this formula, so none was compared.", "r²SCAN puts the magnetic metals Cr, Fe and Co too low in energy beside many of their compounds, so one that has been made can seem unstable, most of all where that element is among its competing phases. In our tests, the formation energies of CoSb, Co₂P, Zr₂Co, HfCo₂, FeGe, FeSi and Cr₃Si lay about 0.1 to 0.2 eV per atom above measured ones, but those of Pt's alloys with Cr or Fe (CrPt₃, FePt, FePt₃ and Fe₃Pt) lay about as far below."], "structure": {"cell": {"a": 3.135}, "sites": [["Co", "1a", 0, 0, 0], [{"Al": 0.233, "Zr": 0.767}, "1b", 0.5, 0.5, 0.5]], "relaxed_in": "r²SCAN", "starting_structure": "one between the relaxed CoAl and ZrCo, both begun in the structure of CoAl, which is a calculated one from the Materials Project"}, "values": {"mixing_energy_meV_per_atom": 23.2, "interaction_parameter_eV_per_shared_site": 0.26, "formation_energy_eV_per_atom": -0.346, "net_spin_moment_μB_per_atom": 0.4, "mean_sizes_of_spin_moments_in_atomic_spheres_μB": {"Co": 1.28, "Zr": 0.23}, "density_g_per_cm3": 7.28, "volume_Å3_per_atom": 15.41, "volume_above_vegards_law_percent": 1.3, "mean_nearest_neighbour_distances_Å": {"Co–Al": 2.69, "Co–Zr": 2.72}}, "ground_state": {"method": "r²SCAN", "program": "dft", "energy_above_hull_meV_per_atom": 63}, "notes_on_the_results": {"notes": ["Among measured and predicted phases the hull is of ZrCo (Pm-3m) and Co2ZrAl (Fm-3m), and lies 40 meV per atom below the end members in this structure, from which the mixing energy is taken.", "The cell's spins were started in the ferromagnetic order that was found for ZrCo. Another cell, which was started in CoAl's order, gave a mixing energy of 77.0 meV per atom, at x = 0.767. No other start was tried, so a lower state may exist, and a real alloy's spins may be disordered. The mixing energy is taken from each end member's own lowest state, which for CoAl is antiferromagnetic.", "Of its spins, 22 of the 22 on Zr ended against the net moment, and none had turned over.", "The structure is the supercell's average, in CoAl's symmetry, and the atoms lie up to 0.14 Å from its sites. A learned potential took the relaxation's first steps, and DFT finished it.", "The formation energy is relative to ferromagnetic fcc Co (lower in r²SCAN than its usual form), fcc Al and ω-Zr (lower in r²SCAN than its usual form)."]}, "run_times": {"this_property": ["r²SCAN single point, 20 runs: from 2 s (2 atoms, 500 k-points, spin-polarised) to 26 s (8 atoms, 864 k-points, spin-polarised, light settings) on 4 vCPUs, summing to 2.8 min.", "r²SCAN single point, 4 runs (spin-polarised): from 19 s (8 atoms, 1,728 k-points) to 26 s (2 atoms, 3,600 k-points) on 16 vCPUs (AMD EPYC), summing to 91 s.", "r²SCAN single point, 2 runs (60 atoms, 120 k-points, spin-polarised): 5.5 to 8.2 min each on 32 vCPUs (AMD EPYC).", "r²SCAN relaxation, 9 runs (spin-polarised): from 7 s (2 atoms, 11×11×11 k-mesh, 2 steps) to 39 s (4 atoms, 5,488 k-points, 5 steps) on 4 vCPUs, summing to 2.2 min.", "r²SCAN relaxation, 3 runs (spin-polarised): from 11 s (8 atoms, 256 k-points, 6 steps) to 6.5 min (60 atoms, 48 k-points, 4 steps) on 16 vCPUs (AMD EPYC), summing to 7.1 min.", "r²SCAN single point with band energies, 2 runs (spin-polarised): 15 s (2 atoms, 6,912 k-points, bands at 231 k-points) and 30 s (4 atoms, 5,488 k-points, bands at 405 k-points) on 4 vCPUs.", "The learned potential PET-OMat, first guess at the structure, which DFT may not use (2 atoms): 12 s on 4 vCPUs (AMD EPYC).", "r²SCAN single point, 2 runs (2 atoms, spin-polarised): 5 s (256 k-points) and 5 s (2,048 k-points, light settings) on 4 vCPUs (AMD EPYC).", "The learned potential PET-OMat, relaxations of the shaken end members, with the choice of their supercell, 2 runs (60 atoms): 26 to 29 s each on 4 vCPUs (AMD EPYC).", "icet and the learned potential PET-OMat, search for a special quasirandom structure, and its relaxation to start DFT from, 2 runs (60 atoms): 26 to 27 s each on 4 vCPUs (AMD EPYC).", "r²SCAN relaxation, with its SCF unconverged, 2 runs (60 atoms, 48 k-points, spin-polarised): 80 to 85 min each on 16 vCPUs (AMD EPYC).", "r²SCAN relaxation, unconverged (60 atoms, 48 k-points, spin-polarised, 6 steps): 9.8 h on 32 vCPUs (Intel Xeon).", "r²SCAN relaxation (60 atoms, 48 k-points, spin-polarised, 3 steps): 3.9 h on 32 vCPUs (Intel Xeon).", "Together these used 494 vCPU-hours.", "Its runs, timed or not, include those on its pure end members."]}}